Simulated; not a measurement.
{"formula": "AgZn2GaAl", "space_group": "P2_1/m", "property": "plasma frequency and Fermi velocity", "method": {"name": "r²SCAN", "program": "The DFT code and BoltzTraP2 26.3.1", "known_error": "In our tests on 28 metals, its plasma frequencies missed the measured ones by 13% in the median and were mostly too high, most of all in the magnets Fe and FeSn, at 1.7 and 2.6 times the measured."}, "notes": ["BoltzTraP2 interpolated the bands from 2442 irreducible k-points. The sums over the Fermi surface are at 300 K, without spin–orbit coupling. The plasma frequency is Drude's, unscreened. All electrons are taken to have one mean free path λ, which isn't calculated. Correlations that make electrons heavier are left out."], "structure": {"cell": {"a": 5.643, "b": 4.261, "c": 7.192, "beta": 101.46}, "sites": [["Ag", "2e", 0.046, 0.25, 0.2092], ["Zn", "2e", 0.3837, 0.25, 0.5619], ["Zn", "2e", 0.8836, 0.25, 0.5446], ["Ga", "2e", 0.7211, 0.25, 0.8852], ["Al", "2e", 0.5593, 0.25, 0.2028]], "relaxed_in": "r²SCAN", "starting_structure": "a calculated one from the Alexandria database"}, "values": {"plasma_frequency_eV": 6.27, "rms_fermi_velocity_1e5_m_per_s": 9.95, "resistivity_times_mean_free_path_1e-16_ohm_m2": 13.1, "lowest_plasma_frequency_eV": 5.76, "highest_plasma_frequency_eV": 6.72, "resistivity_times_mean_free_path_along_best_axis_1e-16_ohm_m2": 11.7, "resistivity_times_mean_free_path_along_worst_axis_1e-16_ohm_m2": 15.3}, "ground_state": {"method": "r²SCAN", "program": "dft", "energy_above_hull_meV_per_atom": 79, "magnetic_order": "none"}, "notes_on_the_results": {"notes": ["The plasma frequency is 6.72 eV along b, 6.30 at 5° from the normal to the ab plane and 5.76 at 5° from a, with a root mean square of 6.27. On their own k-mesh, these sums have 0.26 states per eV and atom at the Fermi level.", "The resistivity times λ is 11.7 × 10⁻¹⁶ Ω m² along b, 12.9 normal to the ab plane and 15.3 along a, with a harmonic mean of 13.1."]}, "run_times": {"this_property": ["r²SCAN single point with band energies, 8 runs (10 atoms, 240 k-points): from 11 s (bands at 320 k-points) to 22 s (bands at 1,221 k-points) on 16 vCPUs, summing to 1.9 min.", "BoltzTraP2, band interpolation and Boltzmann transport, 4 runs (10 atoms, 7 bands): from 21 s (900 irreducible k-points) to 45 s (2,442 irreducible k-points) on 4 vCPUs (Intel Xeon), summing to 2.1 min.", "Together these used 39 vCPU-minutes."]}}